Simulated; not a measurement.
{"formula": "CoPd3Se8", "space_group": "C2/m", "property": "relaxed structure and formation energy", "method": {"name": "r²SCAN+rVV10", "program": "dft", "known_error": "On layered crystals in our tests, it missed measured formation enthalpies by 0.08 eV per atom and volumes by 1.9% on average. Its competing phases and elements may have used any of our builds. Put on one zero, their energies agreed within 0.13 meV per atom in nine of ten, but about one magnetic run in fifty ended in another state."}, "notes": ["A learned potential took the relaxation's first steps, and DFT finished it. No distortion of lower symmetry was looked for, except any that an order of spins or orbitals brings, so the crystal may be unstable against one.", "The hull is built from a list of measured and predicted phases of these elements, in the same method. Most of those were relaxed by a learned potential and then loosely by DFT, which in a few left the potential's cell as it was.", "In our tests the cohesive energies of 22 transition metals missed by 0.4 eV per atom on average, and a compound carries its elements' errors in proportion.", "The states at the Fermi level are averaged over about 0.1 eV.", "A label such as Pd1 counts that element's sites, in the structure's order.", "Our list of phases has no other structure of this formula, so none was compared."], "structure": {"cell": {"a": 9.891, "b": 7.374, "c": 8.105, "beta": 127.99}, "sites": [["Co", "2a", 0, 0, 0], ["Pd", "2b", 0, 0.5, 0], ["Pd", "4f", 0.25, 0.25, 0.5], ["Se", "4i", 0.2006, 0, 0.6658], ["Se", "4i", 0.285, 0, 0.3185], ["Se", "8j", 0.0495, 0.2376, 0.8443]], "relaxed_in": "r²SCAN+rVV10", "before_relaxation": {"source": "a calculated one from the Alexandria database", "space_group": "C2/m", "cell": {"a": 9.903, "b": 7.489, "c": 8.152, "beta": 127.27}, "sites": [["Co", "2a", 0, 0, 0], ["Pd", "2b", 0, 0.5, 0], ["Pd", "4f", 0.25, 0.25, 0.5], ["Se", "4i", 0.2021, 0, 0.6689], ["Se", "4i", 0.2811, 0, 0.3144], ["Se", "8j", 0.0487, 0.236, 0.8438]]}}, "values": {"formation_energy_eV_per_atom": -0.329, "energy_above_hull_meV_per_atom": 4, "cohesive_energy_eV_per_atom": 3.66, "band_gap_eV": 0.0, "states_at_fermi_level_per_eV_per_atom": 0.25, "unenhanced_sommerfeld_coefficient_mJ_per_K2_per_mol_of_atoms": 0.6, "density_g_per_cm3": 7.2, "volume_Å3_per_atom": 19.41, "magnetic_order": "none", "dimensions_of_bonding": 2, "is_polar": false, "nearest_neighbours_Å": {"Co–Se": 2.38, "Pd–Se": 2.5}, "neighbours": {"Co": "6 Se at 2.38 Å [CoSe₆ octahedron, angles 85 to 95°]", "Pd1": "6 Se (2 at 2.50 and 4 at 2.52 Å) [PdSe₆ octahedron, angles 80 to 100°]", "Pd2": "6 Se (2 at 2.50, 2 at 2.51 and 2 at 2.53 Å) [PdSe₆ octahedron, angles 79 to 101°]", "Se1": "3 Pd at 2.50 Å", "Se2": "1 Co at 2.38 Å and 2 Pd at 2.51 Å", "Se3": "1 Co at 2.38 Å and 2 Pd at 2.52 and 2.53 Å"}, "shortest_distances_of_other_pairs_Å": {"Co–Pd": 3.69, "Pd–Pd": 3.69}, "lowest_mixture_of_other_formulas": [{"formula": "PdSe2", "space_group": "P-3m1", "share_of_atoms": 0.75, "formation_energy_eV_per_atom": -0.323, "structure_is_by_analogy": true}, {"formula": "CoSe2", "space_group": "Pnnm", "share_of_atoms": 0.25, "formation_energy_eV_per_atom": -0.363, "structure_is_from": "the Materials Project"}], "energy_above_that_mixture_meV_per_atom": 4}, "notes_on_the_results": {"notes": ["Through its 6 Se, Co shares edges with 6 Pd. Through its 6 Se, each Pd shares edges with 2 Co and 4 Pd.", "The strongest bonds, judged by their lengths, form layers, and the shortest contact between those is Se–Se at 3.13 Å.", "The formation energy is relative to ferromagnetic fcc Co (lower in r²SCAN+rVV10 than its usual form), fcc Pd (ferromagnetic in r²SCAN+rVV10, unlike the real metal; the moments lower that metal by about 10 meV per Pd atom) and trigonal Se.", "The PdSe₂ in the mixture lies 9 meV per atom below a measured form, which is in space group Pbca (COD 1539273).", "No lower state came from starting with parallel or opposed spins."]}, "run_times": {"relaxation_and_ground_state": ["The learned potential PET-OMat, first guess at the structure, which DFT may not use (12 atoms): 9 s on 4 vCPUs (AMD EPYC).", "r²SCAN+rVV10 single point (12 atoms, 36 k-points, spin-polarised): 24 s on 4 vCPUs (AMD EPYC).", "r²SCAN+rVV10 single point, 16 runs (light settings): from 7 s (12 atoms, 160 k-points) to 36 s (24 atoms, 80 k-points, spin-polarised) on 16 vCPUs (AMD EPYC), summing to 5.4 min.", "r²SCAN+rVV10 relaxation, 2 runs (12 atoms): 23 s (175 k-points, 7 steps) and 28 s (384 k-points, 4 steps) on 16 vCPUs (AMD EPYC).", "r²SCAN+rVV10 single point with band energies (12 atoms, 189 k-points, bands at 284 k-points): 28 s on 16 vCPUs (AMD EPYC).", "Together these used 1.8 vCPU-hours."]}}